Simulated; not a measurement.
{"formula": "Li2AgNpCl8", "space_group": "P-1", "property": "relaxed structure and formation energy", "method": {"name": "r²SCAN+U (U = 1 eV on Np)", "program": "dft", "known_error": "On 18 oxides and halides of Np and Pu in our tests, each left out of the fit of its elements' energies, it missed measured formation enthalpies by 0.04 eV per atom on average, but, partly against estimated enthalpies, it put some halides 0.05 to 0.27 too low."}, "notes": ["The values with spin–orbit coupling rest on a further run, with no atom moved and the spins started along c. All the others leave it out.", "The hull is built from a list of measured and predicted phases of these elements, in the same method. Most of those were relaxed by a learned potential and then loosely by DFT, which in a few left the potential's cell as it was.", "The energies of the metals with a U, and of O₂, F₂ and Cl₂, each have a shift that is fitted to measured formation enthalpies.", "In our tests on halides, partly against estimated enthalpies, the method favoured trivalent Np too much, by up to 0.25 eV per atom, which bears on the energy above the hull.", "A label such as Cl1 counts that element's sites, in the structure's order.", "The formation energy is relative to bcc Li, fcc Ag, Np's fitted energy and Cl₂'s fitted energy.", "Our list of phases has no other structure of this formula, so none was compared.", "The moments on neptunium are the spins alone, without the orbital moment, which opposes the spin and is usually as large or larger. The real moments on neptunium, and their order, may be quite different, or they may vanish.", "Neptunium has no stable isotope, so this crystal is radioactive.", "The formation energy isn't corrected for spin–orbit coupling.", "r²SCAN+U can choose the wrong magnetic order, or give one to a crystal that really has none."], "caution": "Some of these results are doubtful; see the notes after them.", "structure": {"cell": {"a": 6.484, "b": 6.96, "c": 8.065, "alpha": 70.09, "beta": 85.29, "gamma": 69.66}, "sites": [["Li", "2i", 0.4155, 0.3673, 0.1819], ["Ag", "1a", 0, 0, 0], ["Np", "1b", 0, 0, 0.5], ["Cl", "2i", 0.0836, 0.2058, 0.6966], ["Cl", "2i", 0.0886, 0.273, 0.2111], ["Cl", "2i", 0.3776, 0.7435, 0.0484], ["Cl", "2i", 0.4079, 0.7545, 0.5383]], "relaxed_in": "r²SCAN+U (U = 1 eV on Np)", "before_relaxation": {"source": "a calculated one from the Alexandria database", "space_group": "P-1", "cell": {"a": 6.526, "b": 6.969, "c": 9.023, "alpha": 68.24, "beta": 84.57, "gamma": 70.63}, "sites": [["Li", "2i", 0.4453, 0.3616, 0.173], ["Ag", "1a", 0, 0, 0], ["Np", "1b", 0, 0, 0.5], ["Cl", "2i", 0.0776, 0.2103, 0.6469], ["Cl", "2i", 0.1251, 0.2351, 0.2372], ["Cl", "2i", 0.3655, 0.7427, 0.0362], ["Cl", "2i", 0.3847, 0.7337, 0.5673]]}}, "values": {"formation_energy_eV_per_atom": -1.66, "energy_above_hull_meV_per_atom": 21, "band_gap_eV": 0.56, "gap_is_direct": false, "least_direct_gap_eV": 0.98, "density_g_per_cm3": 3.33, "volume_Å3_per_atom": 26.72, "magnetic_order": "ferrimagnetic", "kind_of_order_is_decided_in_this_method": false, "net_moment_μB_per_formula_unit": 2.0, "band_gap_with_spin_orbit_eV": 0.55, "dimensions_of_bonding": 3, "is_polar": false, "nearest_neighbours_Å": {"Li–Cl": 2.36, "Ag–Cl": 2.44, "Np–Cl": 2.58}, "neighbours": {"Li": "4 Cl (1 at 2.36, 1 at 2.39 and 2 at 2.40 Å) [LiCl₄ tetrahedron, angles 95 to 119°]", "Ag": "6 Cl (2 at 2.44, 2 at 2.50 and 2 at 3.16 Å) [AgCl₆ octahedron, uneven bonds, angles 81 to 99°]", "Np": "6 Cl (2 at 2.58, 2 at 2.63 and 2 at 2.66 Å) [NpCl₆ octahedron]", "Cl1": "1 Ag at 2.50 Å and 1 Np at 2.66 Å", "Cl2": "1 Li at 2.40 Å, 1 Np at 2.63 Å and 1 Ag at 3.16 Å", "Cl3": "2 Li at 2.39 and 2.40 Å and 1 Ag at 2.44 Å", "Cl4": "1 Li at 2.36 Å and 1 Np at 2.58 Å"}, "shortest_distances_of_other_pairs_Å": {"Li–Li": 3.23}, "lowest_mixture_of_other_formulas": [{"formula": "Li2NpCl6", "space_group": "P-31m", "share_of_atoms": 0.75, "formation_energy_eV_per_atom": -2.072, "structure_is_by_analogy": true}, {"formula": "AgCl2", "space_group": "C2/m", "share_of_atoms": 0.25, "formation_energy_eV_per_atom": -0.508, "structure_is_by_analogy": true}], "energy_above_that_mixture_meV_per_atom": 21}, "notes_on_the_results": {"notes": ["DFT reaches this structure both by itself and after a learned potential has taken the relaxation's first steps. No distortion of lower symmetry was looked for, except any that an order of spins or orbitals brings, so the crystal may be unstable against one.", "Through its 4 Cl, Li shares an edge with 1 Li, and corners with 3 Ag and 2 Np. Through its 6 Cl, Ag shares edges with 2 Np, and corners with 6 Li. Through its 6 Cl, Np shares edges with 2 Ag, and corners with 4 Li.", "The magnetic order is undecided, since the lowest states are too close to rank with confidence.", "Occupations of the f shells' natural orbitals, out of 1 for each spin, with U = 1 eV on Np: Np, majority 1.00 × 2, 0.98, 0.17, 0.14, 0.13, 0.00 and minority 0.11, 0.10, 0.09, 0.03 × 3, 0.00. These 5f orbitals are found without spin–orbit coupling, which would mix them, so the real states are combinations of them.", "The electrons with a U may settle in several states, and this is the lowest that a search found in this cell.", "The band gap runs from the top of the valence bands at the zone-boundary point k = (0.5, 0, −0.5) in the minority spin to the bottom of the conduction bands at Γ in the other. The least direct gap within one spin lies at Γ. Here k is in the reciprocal axes of the conventional cell.", "The crystal has moments on Ag, which has no U, and in our tests on such compounds the gap in r²SCAN+U was typically a third of HSE06's."]}, "run_times": {"relaxation_and_ground_state": ["The learned potential PET-OMat, first guess at the structure, which DFT may not use (12 atoms): 7 s on 4 vCPUs (AMD EPYC).", "r²SCAN+U single point, 31 runs (spin-polarised): from 19 s (12 atoms, 48 k-points, light settings) to 5.1 min (24 atoms, 72 k-points) on 16 vCPUs, summing to 54 min.", "r²SCAN+U single point, 3 runs (12 atoms, light settings): from 45 s (48 k-points) to 3.6 min (18 k-points, spin-polarised) on 4 vCPUs (Intel Xeon), summing to 5.9 min.", "r²SCAN+U search for the lowest filling of the orbitals, 3 runs (12 atoms, spin-polarised, light settings): from 2.3 min (8 k-points) to 4.1 min (12 k-points) on 4 vCPUs (Intel Xeon), summing to 9.1 min.", "r²SCAN+U relaxation, 4 runs (12 atoms, spin-polarised): from 55 s (36 k-points, 2 steps) to 5.3 min (60 k-points, 12 steps) on 16 vCPUs (Intel Xeon), summing to 13 min.", "r²SCAN+U single point with band energies, 4 runs (12 atoms, spin-polarised): from 33 s (48 k-points, bands at 18 k-points) to 2.1 min (144 k-points, bands at 239 k-points) on 16 vCPUs (Intel Xeon), summing to 5.7 min.", "r²SCAN+U+SOC single point with band energies (12 atoms, 48 k-points, bands at 18 k-points): 3.7 min on 16 vCPUs (Intel Xeon).", "Together these used 21 vCPU-hours."]}}